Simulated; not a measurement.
{"formula": "Ca3AlP3", "space_group": "P2_1/c", "property": "effective masses", "method": {"name": "r²SCAN without spin–orbit coupling or phonons, as the bare bands' conductivity masses, averaged over each edge's carriers at 300 K", "program": "The DFT code and BoltzTraP2 26.3.1", "known_error": "In our tests against HSE06 with spin–orbit coupling, r²SCAN's mean masses were 8% off for the electrons of 12 semiconductors and 13% off for the holes of nine, which were mostly too light."}, "notes": ["A carrier's mass is the harmonic mean over directions.", "The distance to the next band is the least at one k-point, among the states within 0.1 eV of the edge.", "The remaining notes are on the crystal's structure and ground state.", "The gap in r²SCAN is typically 20 to 30% too narrow, by our tests."], "caution": "The crystal's structure or ground state is in some doubt; see the notes after the results.", "structure": {"cell": {"a": 8.086, "b": 7.235, "c": 11.306, "beta": 99.04}, "sites": [["Ca", "4e", 0.0941, 0.2377, 0.081], ["Ca", "4e", 0.2127, 0.7404, 0.2189], ["Ca", "4e", 0.4021, 0.1815, 0.8817], ["Al", "4e", 0.3194, 0.5814, 0.9615], ["P", "4e", 0.1047, 0.0745, 0.3385], ["P", "4e", 0.2483, 0.6093, 0.4899], ["P", "4e", 0.4324, 0.0702, 0.641]], "relaxed_in": "r²SCAN", "starting_structure": "a calculated one from the Alexandria database"}, "values": {"electron_mass_mₑ": 0.65, "electron_masses_by_direction_mₑ": {"along [101]": 0.4, "along b": 0.72, "at 19° from [10−1]": 1.4}, "electron_density_of_states_mass_mₑ": 0.97, "effective_density_of_conduction_states_at_300_K_per_cm3": 2.4e+19, "conduction_bottom_at": "Γ", "distance_to_the_next_conduction_band_eV": 0.0, "hole_mass_mₑ": 0.76, "hole_masses_by_direction_mₑ": {"at 19° from a": 0.4, "along b": 1.2, "at 19° from the normal to the ab plane": 1.6}, "hole_density_of_states_mass_mₑ": 0.89, "effective_density_of_valence_states_at_300_K_per_cm3": 2.1e+19, "valence_top_at": "Γ", "distance_to_the_next_valence_band_eV": 0.0}, "ground_state": {"method": "r²SCAN", "program": "dft", "energy_above_hull_meV_per_atom": 12, "magnetic_order": "none"}, "notes_on_the_results": {"notes": ["The remaining notes are on the crystal's structure and ground state.", "The crystal lies 12 meV per atom above another structure of this formula, one built by analogy with a form of Ca₃InP₃, in space group Pnma."]}, "run_times": {"this_property": ["r²SCAN single point with band energies, 6 runs (28 atoms, 18 k-points): from 12 s (bands at 28 k-points) to 58 s (bands at 320 k-points) on 16 vCPUs (AMD EPYC), summing to 3.7 min.", "BoltzTraP2, band interpolation and Boltzmann transport (28 atoms, 9 bands, 701 irreducible k-points): 13 s on 4 vCPUs (Intel Xeon).", "Together these used 60 vCPU-minutes."]}}